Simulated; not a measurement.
{"series": "Monolayers with As on the site of an anion beside a vacancy on the site of an anion in the same plane of atoms", "what_changes": "the host", "about": "These values are gathered from the members' own records, and the series may have further members that aren't given here. A pair of members is compared in the methods that have both. The methods disagree on it if two put it in opposite orders, each by more than any stated margin, and it's otherwise too close to tell if one is within that margin. Signs are counted likewise. A percentage is null where the mean size is within the margin. Agreement between methods doesn't show that they're right.", "quantities": [{"quantity": "the neutral defect's formation energy, with every element from its own phase, in eV", "methods_and_checks": ["Plane-wave DFT, of single defects or pairs in free-standing monolayers, in cells of 72 to 252 sites at Γ, with no spin–orbit coupling. Each charge's lowest shape and spin was searched for, and charged cells are corrected to a lone defect. HSE06, r²SCAN+rVV10 and rev-vdW-DF2 are relaxed on their own lattices. The screened hybrid, whose exact exchange follows the sheet's screening, is a single point on HSE06's structure. X_Y is X on a site of Y, v a vacancy, ad an adatom and i an interstitial. The levels missed their lab check, by about 15% of the gap against 12 that were measured on substrates, and ordered those no better than chance. HSE06's type of doping was right in 24 of 26 cases. No formation energy was checked against a measurement."], "members": [{"member": "As_S–v_S in MoS₂", "HSE06": 5.02, "r²SCAN+rVV10": 5.07, "rev-vdW-DF2": 4.89}, {"member": "As_S–v_S in WS₂", "HSE06": 5.34, "r²SCAN+rVV10": 5.36, "rev-vdW-DF2": 5.14}, {"member": "As_Se–v_Se in WSe₂", "HSE06": 4.65, "r²SCAN+rVV10": 4.56, "rev-vdW-DF2": 4.24}, {"member": "As_Se–v_Se in MoSe₂", "HSE06": 4.54, "r²SCAN+rVV10": 4.51, "rev-vdW-DF2": 4.23}, {"member": "As_Te–v_Te in MoTe₂", "HSE06": 3.47, "r²SCAN+rVV10": 3.37, "rev-vdW-DF2": 3.17}, {"member": "As_Se–v_Se in InSe", "HSE06": 4.18, "r²SCAN+rVV10": 4.17, "rev-vdW-DF2": 3.59}, {"member": "As_Se–v_Se in PtSe₂", "note": "The defect overlaps its images, so this value depends on the cell's size. In r²SCAN+rVV10 it moves by +0.13 eV from Γ to the zone's boundary.", "HSE06": 2.94, "r²SCAN+rVV10": 3.0, "rev-vdW-DF2": 2.68}], "agreement": {"margin": 0.1, "all methods": {"on_each_member's_sign": {"agree": 7, "disagree": 0}, "on_each_pair's_order": {"agree": 20, "disagree": 0, "too_close_to_tell": 1}}, "r²SCAN+rVV10 against HSE06": {"on_each_member's_sign": {"agree": 7, "disagree": 0}, "on_each_pair's_order": {"agree": 20, "disagree": 0, "too_close_to_tell": 1}, "mean_difference": -0.0143, "mean_absolute_difference_as_percent_of_the_mean_size": 1.2, "mean_absolute_difference_in_changes_between_members_as_percent_of_their_mean_size": 7.5}, "rev-vdW-DF2 against HSE06": {"on_each_member's_sign": {"agree": 7, "disagree": 0}, "on_each_pair's_order": {"agree": 20, "disagree": 0, "too_close_to_tell": 1}, "mean_difference": -0.314, "mean_absolute_difference_as_percent_of_the_mean_size": 7.3, "mean_absolute_difference_in_changes_between_members_as_percent_of_their_mean_size": 17.2}}}, {"quantity": "the (+1/0) level, in eV above the middle of each method's own gap", "methods_and_checks": ["Plane-wave DFT, of single defects or pairs in free-standing monolayers, in cells of 72 to 252 sites at Γ, with no spin–orbit coupling. Each charge's lowest shape and spin was searched for, and charged cells are corrected to a lone defect. HSE06, r²SCAN+rVV10 and rev-vdW-DF2 are relaxed on their own lattices. The screened hybrid, whose exact exchange follows the sheet's screening, is a single point on HSE06's structure. X_Y is X on a site of Y, v a vacancy, ad an adatom and i an interstitial. The levels missed their lab check, by about 15% of the gap against 12 that were measured on substrates, and ordered those no better than chance. HSE06's type of doping was right in 24 of 26 cases. No formation energy was checked against a measurement."], "members": [{"member": "As_S–v_S in MoS₂", "note": "HSE06's gap is 2.22 eV. At the charge +1, r²SCAN+rVV10 has another shape or spin than HSE06, and rev-vdW-DF2 starts from that.", "HSE06": -1.28, "screened hybrid": -1.26, "r²SCAN+rVV10": -1.15, "rev-vdW-DF2": -1.12}, {"member": "As_S–v_S in WS₂", "note": "HSE06's gap is 2.36 eV. The defect overlaps its images, so this value depends on the cell's size. In r²SCAN+rVV10 it moves by -0.13 eV from Γ to the zone's boundary.", "HSE06": -1.42, "screened hybrid": -1.38, "r²SCAN+rVV10": -1.26, "rev-vdW-DF2": -1.21}, {"member": "As_Se–v_Se in WSe₂", "note": "HSE06's gap is 2.08 eV. The defect overlaps its images, so this value depends on the cell's size. In r²SCAN+rVV10 it moves by -0.15 eV from Γ to the zone's boundary.", "HSE06": -1.28, "screened hybrid": -1.23, "r²SCAN+rVV10": -1.12, "rev-vdW-DF2": -1.07}, {"member": "As_Se–v_Se in MoSe₂", "note": "HSE06's gap is 1.98 eV.", "HSE06": -1.23, "screened hybrid": -1.17, "r²SCAN+rVV10": -1.06, "rev-vdW-DF2": -1.01}, {"member": "As_Te–v_Te in MoTe₂", "note": "HSE06's gap is 1.57 eV. At the charge +1, r²SCAN+rVV10 has another shape or spin than HSE06, and rev-vdW-DF2 starts from that.", "HSE06": -0.78, "screened hybrid": -1.03, "r²SCAN+rVV10": -0.8, "rev-vdW-DF2": -0.75}, {"member": "As_Se–v_Se in InSe", "note": "HSE06's gap is 2.27 eV.", "HSE06": -0.11, "screened hybrid": -0.19, "r²SCAN+rVV10": -0.25, "rev-vdW-DF2": -0.12}, {"member": "As_Se–v_Se in PtSe₂", "note": "HSE06's gap is 1.98 eV.", "HSE06": -0.65, "screened hybrid": -0.63, "r²SCAN+rVV10": -0.66, "rev-vdW-DF2": -0.57}], "agreement": {"margin": 0.1, "all methods": {"on_each_member's_sign": {"agree": 7, "disagree": 0}, "on_each_pair's_order": {"agree": 17, "disagree": 0, "too_close_to_tell": 4}}, "screened hybrid against HSE06": {"on_each_member's_sign": {"agree": 7, "disagree": 0}, "on_each_pair's_order": {"agree": 18, "disagree": 0, "too_close_to_tell": 3}, "mean_difference": -0.02, "mean_absolute_difference_as_percent_of_the_mean_size": 7.7, "mean_absolute_difference_in_changes_between_members_as_percent_of_their_mean_size": 21.3}, "r²SCAN+rVV10 against HSE06": {"on_each_member's_sign": {"agree": 7, "disagree": 0}, "on_each_pair's_order": {"agree": 18, "disagree": 0, "too_close_to_tell": 3}, "mean_difference": 0.0643, "mean_absolute_difference_as_percent_of_the_mean_size": 11.7, "mean_absolute_difference_in_changes_between_members_as_percent_of_their_mean_size": 25.7}, "rev-vdW-DF2 against HSE06": {"on_each_member's_sign": {"agree": 7, "disagree": 0}, "on_each_pair's_order": {"agree": 17, "disagree": 0, "too_close_to_tell": 4}, "mean_difference": 0.129, "mean_absolute_difference_as_percent_of_the_mean_size": 13.6, "mean_absolute_difference_in_changes_between_members_as_percent_of_their_mean_size": 20.7}}}, {"quantity": "the (0/-1) level, in eV above the middle of each method's own gap", "methods_and_checks": ["Plane-wave DFT, of single defects or pairs in free-standing monolayers, in cells of 72 to 252 sites at Γ, with no spin–orbit coupling. Each charge's lowest shape and spin was searched for, and charged cells are corrected to a lone defect. HSE06, r²SCAN+rVV10 and rev-vdW-DF2 are relaxed on their own lattices. The screened hybrid, whose exact exchange follows the sheet's screening, is a single point on HSE06's structure. X_Y is X on a site of Y, v a vacancy, ad an adatom and i an interstitial. The levels missed their lab check, by about 15% of the gap against 12 that were measured on substrates, and ordered those no better than chance. HSE06's type of doping was right in 24 of 26 cases. No formation energy was checked against a measurement."], "members": [{"member": "As_S–v_S in MoS₂", "note": "HSE06's gap is 2.22 eV.", "HSE06": -0.35, "screened hybrid": -0.31, "r²SCAN+rVV10": -0.28, "rev-vdW-DF2": -0.28}, {"member": "As_S–v_S in WS₂", "note": "HSE06's gap is 2.36 eV.", "HSE06": -0.47, "screened hybrid": -0.43, "r²SCAN+rVV10": -0.38, "rev-vdW-DF2": -0.37}, {"member": "As_Se–v_Se in WSe₂", "note": "HSE06's gap is 2.08 eV. In r²SCAN+rVV10 with spin–orbit coupling a carrier spreads over the cell, unlike in HSE06.", "HSE06": -0.45, "screened hybrid": -0.4, "r²SCAN+rVV10": -0.35, "rev-vdW-DF2": -0.34}, {"member": "As_Se–v_Se in MoSe₂", "note": "HSE06's gap is 1.98 eV.", "HSE06": -0.36, "screened hybrid": -0.31, "r²SCAN+rVV10": -0.27, "rev-vdW-DF2": -0.29}, {"member": "As_Te–v_Te in MoTe₂", "note": "HSE06's gap is 1.57 eV.", "HSE06": -0.21, "screened hybrid": -0.17, "r²SCAN+rVV10": -0.14, "rev-vdW-DF2": -0.15}, {"member": "As_Se–v_Se in InSe", "note": "HSE06's gap is 2.27 eV.", "HSE06": 0.04, "screened hybrid": 0.04, "r²SCAN+rVV10": -0.1, "rev-vdW-DF2": 0.07}, {"member": "As_Se–v_Se in PtSe₂", "note": "HSE06's gap is 1.98 eV.", "HSE06": 0.22, "screened hybrid": 0.23, "r²SCAN+rVV10": 0.19, "rev-vdW-DF2": 0.22}], "agreement": {"margin": 0.1, "all methods": {"on_each_member's_sign": {"agree": 6, "disagree": 0, "too_close_to_tell": 1}, "on_each_pair's_order": {"agree": 14, "disagree": 0, "too_close_to_tell": 7}}, "screened hybrid against HSE06": {"on_each_member's_sign": {"agree": 6, "disagree": 0, "too_close_to_tell": 1}, "on_each_pair's_order": {"agree": 17, "disagree": 0, "too_close_to_tell": 4}, "mean_difference": 0.0329, "mean_absolute_difference_as_percent_of_the_mean_size": 11.0, "mean_absolute_difference_in_changes_between_members_as_percent_of_their_mean_size": 7.2}, "r²SCAN+rVV10 against HSE06": {"on_each_member's_sign": {"agree": 6, "disagree": 0, "too_close_to_tell": 1}, "on_each_pair's_order": {"agree": 15, "disagree": 0, "too_close_to_tell": 6}, "mean_difference": 0.0357, "mean_absolute_difference_as_percent_of_the_mean_size": 28.1, "mean_absolute_difference_in_changes_between_members_as_percent_of_their_mean_size": 30.6}, "rev-vdW-DF2 against HSE06": {"on_each_member's_sign": {"agree": 6, "disagree": 0, "too_close_to_tell": 1}, "on_each_pair's_order": {"agree": 15, "disagree": 0, "too_close_to_tell": 6}, "mean_difference": 0.0629, "mean_absolute_difference_as_percent_of_the_mean_size": 21.0, "mean_absolute_difference_in_changes_between_members_as_percent_of_their_mean_size": 15.0}}}]}